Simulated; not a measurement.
{"formula": "YMo2Fe2", "space_group": "I4/mmm", "property": "magnetocrystalline anisotropy and orbital moments", "method": {"name": "r²SCAN with spin–orbit coupling, in the projected form, by second variation, summed by tetrahedra", "program": "dft", "known_error": "On 20 ferromagnetic metals in our tests, given their measured structures and orders, it had the measured easy direction for 16 and the anisotropy constant within a factor of two for 10, but another order can reverse its sign. r²SCAN has no unique form for spins that can tilt. On 60 random magnets with small cells, in the DFT code but with smearing, older PAW data and coarser k-meshes, the spin–orbit part in its multicollinear form, which we trust less, differed from the projected form's by a median of 21%, and had the other sign for 6. In the projected form, second variation came within 10% of self-consistent runs for 56 of the 58 of those that had both."}, "notes": ["The anisotropy is for 0 K, and includes the dipolar energy. We haven't tested the orbital moments against measurements.", "The remaining notes are on the crystal's structure and ground state.", "r²SCAN puts the magnetic metals Cr, Fe and Co too low in energy beside many of their compounds, so one that has been made can seem unstable, most of all where that element is among its competing phases.", "r²SCAN can give a metal moments that are too large, or that the real one lacks, and can choose the wrong order."], "structure": {"cell": {"a": 4.153, "c": 9.798}, "sites": [["Y", "2a", 0, 0, 0], ["Mo", "4d", 0, 0.5, 0.25], ["Fe", "4e", 0, 0, 0.3757]], "relaxed_in": "r²SCAN", "starting_structure": "a calculated one from the Alexandria database"}, "values": {"anisotropy_constant_MJ_per_m3": -0.23, "anisotropy_energy_meV_per_magnetic_atom": -0.06, "easy_plane_at_right_angles_to": "c", "direction_is_clear_of_the_k_point_error": true, "orbital_moments_μB": {"spins along c": {"Fe": 0.03}, "spins along a": {"Fe": 0.026}}}, "ground_state": {"method": "r²SCAN", "program": "dft", "energy_above_hull_meV_per_atom": 279, "magnetic_order": "antiferromagnetic"}, "notes_on_the_results": {"notes": ["In the calculated order, spins are opposed in all of the Fe–Fe pairs at 2.43 Å. The real crystal's pattern can be another.", "Spin–orbit coupling is added to the collinear state by second variation. In r²SCAN the spin moments within atomic spheres are Fe ±1.23 μB.", "The spins lie in the plane at right angles to c. Along c they cost 0.060 meV per magnetic atom more, so K = −0.229 MJ/m³, to within about 0.011 from the k-points and how they are summed.", "In meV per magnetic atom, the energy along a less that along c is made of −0.057 from spin–orbit coupling in second variation with smearing, +0.006 from removing the smearing and −0.009 from the dipolar fields between the atoms (without a sample's shape). Half the change in each element's spin–orbit energy is Y +0.003, Mo +0.040, Fe −0.097. That splits what two elements cause together equally between them, and would add up to the first part if second order were exact.", "Orbital moments are means over a site's atoms, projected on orthogonalised (Löwdin) atomic orbitals, in second variation, and positive where parallel to the atom's spin.", "The dipolar part is summed over the spin density of the run without spin–orbit coupling. It leaves out each atom's field on itself, taking an atom to be all the points that lie nearest to it.", "In its projected form, r²SCAN sees the spin density only along the direction that is being tested, so a tilt of the spins away from that direction has no exchange field.", "The finest k-mesh has 4,096 points. The directions' energies are summed on it by tetrahedra, which have no smearing but converge more slowly with the k-mesh. The density, the spin and orbital moments and the elements' shares have a Gaussian smearing of 0.1 eV. The PAW data and the cutoff, of 561 eV, are the defaults of the DFT code."]}, "run_times": {"this_property": ["r²SCAN single point (5 atoms, 512 k-points, spin-polarised): 28 s on 4 vCPUs (Intel Xeon).", "NumPy and SciPy, dipolar sum over the spin density: 4 s on 4 vCPUs (Intel Xeon).", "r²SCAN single point with force-theorem magnetic anisotropy, continued from the converged state, 2 runs (5 atoms, 512 k-points, spin-polarised): 52 s and 3.3 min (4,096-point k-mesh for the non-self-consistent bands) on 4 vCPUs (Intel Xeon).", "Together these used 19 vCPU-minutes."]}}